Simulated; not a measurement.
{"formula": "Pd7Zn", "space_group": "I4/mmm", "property": "Bader charges", "method": {"name": "r²SCAN, with Bader's analysis of the density", "program": "our DFT code", "known_error": "In our tests on over 100 crystals, our DFT code's and VASP's mean charges of an element differed by 0.01 e in the median, and by about 0.3 e at most, in perchlorates, where our DFT code's match a calculation with all the electrons."}, "notes": ["Sites are numbered by element in the order of the structure's list, and are given only where an element's atoms differ by 0.05 e or more.", "A Bader charge is not an oxidation state: in a salt it's usually smaller, and in an alloy it also counts how the atoms share the space.", "Our own script averages the atoms' charges, and gives any maximum of the density on a bond between two like atoms of a non-metal or metalloid to those atoms.", "Electrons between the atoms, as in an electride, count as an atom's unless the density has a maximum there."], "structure": {"cell": {"a": 3.885, "c": 15.577}, "sites": [["Pd", "2a", 0, 0, 0], ["Pd", "4e", 0, 0, 0.2492], ["Pd", "8g", 0, 0.5, 0.1219], ["Zn", "2b", 0, 0, 0.5]], "relaxed_in": "r²SCAN", "starting_structure": "a calculated one from the Alexandria database"}, "values": {"mean_charges_e": {"Pd": -0.09, "Zn": 0.6}, "charges_of_unlike_sites_e": {"Pd1": -0.15, "Pd2": -0.03, "Pd3": -0.1}, "mean_basin_volumes_Å3": {"Pd": 15.2, "Zn": 10.9}}, "ground_state": {"method": "r²SCAN", "program": "our DFT code", "energy_above_hull_meV_per_atom": 6, "magnetic_order": "none"}, "run_times": {"this_property": ["Our DFT code, r²SCAN single point with Bader charges (8 atoms, 800 k-points): 22 s on 4 vCPUs (AMD EPYC)."]}}